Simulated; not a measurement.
{"formula": "ScIr", "space_group": "Pm-3m", "property": "shifts of the vibrations at Γ with pressure", "method": {"name": "harmonic modes at Γ, from force constants by perturbation theory in r²SCAN, in cells with 2% less and more volume, with the shape and atoms relaxed", "program": "The DFT code, with our own scripts for the modes and their slopes", "known_error": "In our only test on a metal, Sb, the slope was nearly twice the measured one, while in 14 insulators without moments, half of 62 measured slopes, all under 10 cm⁻¹ per GPa, were met within 0.4."}, "notes": ["A Grüneisen parameter is −d ln ν/d ln V, and a slope is that times the frequency over the bulk modulus, both at zero pressure and 0 K.", "In our tests on 20 non-magnetic metals in r²SCAN, 1.5 times the k-points along each axis changed the highest line's Grüneisen parameter by 3% or less in 18, and by 10 and 14% in the other two.", "In our tests, two codes' Grüneisen parameters differed by up to 0.15 for lines above 170 cm⁻¹, and mostly by up to 0.4 for those from 90 to 150, and none under 90 was compared.", "The k-points can move a metal's low modes far: in our tests a denser mesh raised one by half in one metal, and made a large imaginary one real in another.", "The values leave out spin–orbit coupling."], "caution": "Some of these results are doubtful; see the notes after them.", "values": {"highest_mode_slope_cm-1_per_GPa": 2.5, "highest_mode_gruneisen_parameter": 2.16, "least_gruneisen_parameter_of_modes_from_50_cm-1": 2.16, "modes": [{"frequency_cm-1": 212, "symmetry": "T1u", "allowed_in": "infrared", "gruneisen_parameter": 2.16, "slope_cm-1_per_GPa": 2.5, "kinetic_energy_and_motion": "Sc 81%, Ir 19%"}], "bulk_modulus_GPa": 180}, "structure": {"cell": {"a": 3.212}, "sites": [["Sc", "1a", 0, 0, 0], ["Ir", "1b", 0.5, 0.5, 0.5]], "relaxed_in": "r²SCAN", "starting_structure": "a measured one from the Crystallography Open Database"}, "ground_state": {"method": "r²SCAN", "program": "dft", "energy_above_hull_meV_per_atom": 0, "magnetic_order": "none"}, "notes_on_the_results": {"notes": ["If it's really a metal, free electrons largely hide the infrared lines.", "A separate calculation of its harmonic spectrum, by frozen waves, found no imaginary mode at its own wavevectors."]}, "run_times": {"this_property": ["r²SCAN relaxation in a fixed cell (2 atoms, 6,912 k-points, 1 step): 4 s on 4 vCPUs (Intel Xeon 6975P-C).", "r²SCAN relaxation in a fixed cell, 2 runs (2 atoms, 6,912 k-points, 1 step): 9 s each on 4 vCPUs (AMD EPYC).", "r²SCAN DFPT Γ-point phonons with their ground state, 3 runs (2 atoms, 6,912 k-points): 19 to 27 s each on 16 vCPUs (AMD EPYC), summing to 73 s.", "Together these used 21 vCPU-minutes."]}}